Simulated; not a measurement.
{"property": "capture of carriers at a defect's level", "host": "β-Ga₂O₃", "formula": "Ga2O3", "space_group": "C2/m", "defect": "Te on a site of O", "symbol": "Te_O", "level": "(+4/+3)", "lies_on": "site 1 of O's 3 kinds (3 Ga at a mean 1.91 Å in the crystal)", "series": ["Capture at the levels of Te_O in β-Ga₂O₃", "Capture at the (+4/+3) level of Te_O in β-Ga₂O₃, alone and with a neighbouring defect", "Capture at the (+4/+3) level of defects on a site of O in β-Ga₂O₃", "Capture at the (+4/+3) level of Te on an anion's site, in several hosts"], "method": "Every value is calculated by DFT, and not measured, in our plane-wave PAW DFT code. Each is under its method's name: the screened hybrid HSE06; DD-r²SCAN, which is r²SCAN with a share of 1/ε∞ = 0.265 of unscreened exact exchange; the middle-range hybrid HISS; or plain r²SCAN, whose gap is too narrow. The cell has 170 sites, on r²SCAN's lattice, with one mean-value k-point and smooth cutoffs centred on 510 eV (HSE06 and HISS) and 540 eV (DD-r²SCAN and r²SCAN). Each charge's start came from a search of many sites, shapes and spins in r²SCAN and HSE06. HSE06 relaxed those starts. To find two states that a downhill path joins, one charge's structure is then given the other charge and relaxed. Each method relaxed both states at those spins, and followed each along the line through the minima, with closed shells kept unpolarised. Lower electronic states were searched for at both minima's structures, and not at the other points. The points take a looser SCF tolerance than the default, which moved a test's energy by under 0.2 meV. Where the carrier leaves its orbital on the defect, the difference of the two curves is extended as a straight line. Levels have Kumagai and Oba's correction (Phys. Rev. B 89, 195205), and count from that method's own band edges. The ions beyond the cell are added, as a second vibration that a point charge displaces, to the relaxation energies, Huang–Rhys factors, light, barriers and cross-sections. Cross-sections follow Alkauskas, Yan and Van de Walle (Phys. Rev. B 90, 075202), on each method's anharmonic curves. All take HSE06's electron–phonon coupling with the bands within 26 meV of the edge, uncorrected for the cell's charge, and a point charge's Sommerfeld factor at HSE06's harmonic mean mass. That analysis is by our own code. There is no spin–orbit coupling, dispersion term, vibrational entropy or narrowing of the gap by vibrations.", "lab_check": {"result": "This kind missed most of the marks that were set before it was compared with measurements. Only its levels passed. The figures are HSE06's, mostly for Si, Ge and GaN, and no gate oxide or silicon nitride was checked.", "levels": "Passed in HSE06 and DD-r²SCAN, and missed in the other two. 55 of 57 were found, and missed by 0.13 eV on average (10% of the gap), and by up to 0.67. DD-r²SCAN's missed by 0.13, HISS's by 0.18 and r²SCAN's by 0.28. Differences within a host missed by 0.14 eV, which is 90% of their mean size, though those over 0.2 eV had the right sign in 93% of pairs. The only three in oxides (Ga₂O₃ and ZnO) were all about 0.4 eV too shallow (34 to 71% of their depth). HSE06's gaps of GaN and AlN are 8% too narrow, and the other hybrids' 5 to 16% too wide. Oxides' gaps may be further off.", "relaxation_energies": "Missed. 20 were too large by 0.17 eV on average (53% of the measured mean), as an offset and not a factor, and the other hybrids' were larger still. In GaN about 0.07 eV of that comes from how the measured ones are defined. Changes within a host were good to 28%, and those over 0.1 eV had the right sign in 96% of pairs. Ten phonon energies were 37% too low, largely as they leave out the ions beyond the cell.", "light": "Missed. All 16 energies were too low, by 0.45 eV on average (17%; DD-r²SCAN's missed by 12% and HISS's by 11%) and by up to 1.3 in ZnO, though changes over 0.2 eV within a host all had the right sign. Ten widths in GaN were within 11% on average, but their order was unreliable.", "cross_sections": "Missed badly. 30 of 44 got a value. The 16 that release under three times their relaxation energy were off by a median factor of 10, and by up to 10⁵. The other 14 were off by a median factor of about 6,000, and by up to 10¹⁰ or more, nearly all too low, as were all 7 at attractive centres.", "barriers": "Missed. The cross-sections' own had a value for only 11, which missed by 0.02 eV on average, or as much as their size. Of the 16 classical barriers on the curves, 8 were under 0.1 eV, and the rest were 0.12 to 2.3 eV. So a high barrier or a small cross-section here doesn't show that the real capture is slow."}, "known_error": "A random sample, of 69 levels of 25 defects, was repeated in HSE06 in a cell about twice as large, at one k-point. In gaps over 2 eV the levels moved by 0.3% of the gap on average, the relaxation energies by 1.5% of their mean and the barriers by 5% of theirs. In narrower gaps those were 1.3%, 7% and 27%, the last mostly in a few cases. Cross-sections typically moved under twofold, but at worst by over 10⁵ (in Ge). By the later, fuller set of those repeats, about one in nine distances between the minima, and one in seven Huang–Rhys factors, moved by 10% or more. Searching 26 crossings in all coordinates changed their barriers by about 20% of their mean, and lowered 5 by over 0.1 eV. In a small cell, VASP's HSE06 repeated 172 sums of the two relaxation energies to 0.3% of their mean in the wider gaps, and to 0.5% in the narrower. In one more it ended in another electronic state, and was 55% higher. A barrier that rests on an extended curve is rough. Searching 47 defects again, with three times the random moves, found a state that was over 0.1 eV lower at 5 of their 154 stable charges (3%), all in oxides.", "definitions": "Q is the mass-weighted distance along the straight line from the higher charge's minimum (x = 0) to the lower's (x = 1). A charge's relaxation energy is its energy at the other's structure above its own minimum. Its phonon energy is from the cell's curvature along Q about that minimum, and its Huang–Rhys factor counts the phonons in its relaxation. A barrier on the curves is the least classical energy at which the two states meet, with the carrier at its band's edge. Tunnelling or a crossing off the line can make a real activation energy far lower, and a repulsive centre's field adds to it. Marcus's is (released − λ)²/4λ, for the mean relaxation energy λ, where the two are within twofold. A capture is inverted if it releases more than the final charge's relaxation energy. Light's energies are vertical ones, between the level and that band's edge. They're given where they lie in the gap and both charges keep the carrier on the defect, and don't show that it glows. A width is at half height, for a Gaussian. It takes one vibration along the line for all those in the cell, and so is narrower than they would give wherever soft and stiff ones both take part. A cross-section is for direct capture by many phonons alone, into one final structure, and is the coefficient over √(3kT/m), with the density-of-states mass. It leaves out capture through excited or hydrogen-like states, other vibrations, Auger capture and light, so a real one can be far larger. The carrier is taken to be in its band, though many oxides trap holes by themselves. A host's atom between the sites, with an empty site beside it, has sometimes just swung aside by about 1 Å, with its bonds whole. A small v is a vacancy.", "notes_with_values_in_HSE06_unless_they_name_another_method": ["In this host HSE06 traps a hole with no defect, about 0.24 eV from its band's edge. So a defect binds one only by as much as its level is deeper than that.", "Some of these results are doubtful; see the notes after them."], "band_gap_eV": {"HSE06": 4.21, "DD-r²SCAN": 5.54, "HISS": 5.39, "r²SCAN": 3.02}, "level_above_valence_band_eV": {"HSE06": 1.94, "DD-r²SCAN": 2.58, "HISS": 2.63, "r²SCAN": 0.97}, "distance_between_the_minima_u½Å": {"HSE06": 5.67, "DD-r²SCAN": 5.98, "HISS": 6.6, "r²SCAN": 5.08}, "longest_move_of_an_atom_Å": {"HSE06": 0.79, "DD-r²SCAN": 0.83, "HISS": 0.86, "r²SCAN": 0.74}, "part_of_each_relaxation_energy_from_ions_beyond_the_cell_eV": 0.3, "states": [{"charge": 4, "net_spin_μB": 0, "structure_in_HSE06": "One Ga lies between the sites, with 6 O at 1.84 to 2.19 Å, 1 Ga at 2.49 Å and 1 Te at 2.83 Å. One Te lies 0.77 Å from a 3-fold site of O, with 2 O at 1.96 to 1.97 Å and 3 Ga at 2.62 to 2.94 Å. A 4-fold site of Ga is empty, 1.48 Å from the Ga and 1.37 Å from the Te. Those two atoms are 2.83 Å apart. Of the host's other atoms, these have drawn apart: Ga–O from 1.94 to 2.78 Å and Ga–O from 1.94 to 2.72 Å.", "relaxation_energy_eV": {"HSE06": 1.87, "DD-r²SCAN": 2.11, "HISS": 2.2, "r²SCAN": 1.59}, "phonon_energy_meV": {"HSE06": 46, "DD-r²SCAN": 48, "HISS": 48, "r²SCAN": 44}, "Huang_Rhys_factor": {"HSE06": 38.0, "DD-r²SCAN": 41.0, "HISS": 43.0, "r²SCAN": 33.0}}, {"charge": 3, "net_spin_μB": 1, "structure_in_HSE06": "One Ga lies between the sites, with 6 O at 1.84 to 2.35 Å, 1 Ga at 2.61 Å and 1 Te at 2.73 Å. One Te lies 0.79 Å from a 3-fold site of O, with 2 O at 1.99 to 2.58 Å and 4 Ga at 2.70 to 3.07 Å. A 4-fold site of Ga is empty, 1.28 Å from the Ga and 1.49 Å from the Te. Those two atoms are 2.73 Å apart. Of the host's other atoms, these have drawn apart: Ga–O from 1.94 to 2.64 Å.", "relaxation_is_a_rough_one_from_an_extended_curve_in": "HSE06, DD-r²SCAN, HISS and r²SCAN", "relaxation_energy_eV": {"HSE06": 1.98, "DD-r²SCAN": 2.22, "HISS": 2.28, "r²SCAN": 1.8}, "phonon_energy_meV": {"HSE06": 34, "DD-r²SCAN": 34, "HISS": 33, "r²SCAN": 34}, "Huang_Rhys_factor": {"HSE06": 53.0, "DD-r²SCAN": 60.0, "HISS": 63.0, "r²SCAN": 48.0}}], "electron_capture": {"reaction": "Te_O(+4) + e⁻ → Te_O(+3)", "centre": "attractive", "energy_released_eV": {"HSE06": 2.27, "DD-r²SCAN": 2.96, "HISS": 2.76, "r²SCAN": 2.05}, "barrier_rests_on_an_extended_curve_in": "HSE06, DD-r²SCAN, HISS and r²SCAN", "barrier_on_the_curves_eV": {"HSE06": 0.03, "HISS": 0.06, "r²SCAN": 0.02}, "Marcus's_barrier_eV": {"HSE06": 0.02, "DD-r²SCAN": 0.07, "HISS": 0.03, "r²SCAN": 0.02}, "absorbed_light_that_frees_the_carrier_eV": {"HSE06": 4.14, "DD-r²SCAN": 5.07, "HISS": 4.96}, "direct_multiphonon_cross_section_at_300_K_cm²": {"HSE06": 7e-14, "DD-r²SCAN": 4.4e-15, "HISS": 3.6e-14, "r²SCAN": 6.7e-14}, "its_range_among_the_hybrids_in_decades": 1.2, "in_HSE06": {"coupling_eV_per_u½Å": 0.011, "coupling_taken_at": "Te_O(+3)", "Sommerfeld_factor_at_300_K": 31.0, "coefficient_at_300_K_cm³_per_s": 1.6e-06, "cross_section_cm²": {"150 K": 1.3e-13, "450 K": 4.9e-14}, "its_activation_energy_near_300_K_eV": -0.02}}, "hole_capture": {"reaction": "Te_O(+3) + h⁺ → Te_O(+4)", "centre": "repulsive", "energy_released_eV": {"HSE06": 1.94, "DD-r²SCAN": 2.58, "HISS": 2.63, "r²SCAN": 0.97}, "barrier_on_the_curves_eV": {"HSE06": 0.0, "DD-r²SCAN": "not found, as the level stops moving"}, "Marcus's_barrier_eV": {"HSE06": 0.0, "DD-r²SCAN": 0.02, "HISS": 0.02, "r²SCAN": 0.08}, "emitted_light_eV": {"HSE06": 0.07, "DD-r²SCAN": 0.47, "HISS": 0.44}, "no_cross_section": "No usable electron–phonon coupling was obtained."}, "agreement_between_methods": {"the_level_lies": {"in the gap's lower half": "HSE06, DD-r²SCAN, HISS and r²SCAN"}, "the_lower_barrier_on_the_curves_is": {"neither, within 0.05 eV or both too high": "HSE06", "the electron's": "HISS and r²SCAN"}, "the_electron's_capture_is": {"inverted": "HSE06, DD-r²SCAN, HISS and r²SCAN"}, "the_hole's_capture_is": {"inverted": "HSE06, DD-r²SCAN and HISS", "not inverted": "r²SCAN"}, "range_of_λ_among_the_hybrids_as_percent_of_its_mean": 15}, "atoms_in_HSE06": {"orbital_that_takes_the_carrier": "By Löwdin's projections at x = 0.43 and one k-point, which can make like atoms differ, it has 50% on Te1 (mostly p) and 17% on O1 (mostly p), and 2% on the half of the atoms that is furthest from the defect.", "bonds_and_near_distances_that_change_most_Å_from_+4_to_+3": ["O1–Te1 1.967 → 2.895", "Ga4–O1 2.780 → 1.930", "Ga6–O6 2.503 → 2.131", "Ga1–O6 2.037 → 2.355", "Ga1–O5 2.035 → 2.283", "Ga5–Te1 3.372 → 3.205"], "columns": "atom | place at x = 0, in Å from the defect's middle | move to x = 1, in Å | moments at x = 0 and 1, in μB | Bader charges likewise", "nearest_atoms": ["Ga1 | -0.61 0.15 -1.29 | 0.05 -0.14 0.18 | 0.00 0.01 | 2.01 1.96", "Te1 | 0.70 -0.18 1.20 | 0.14 0.09 0.04 | 0.00 0.52 | 1.31 0.70", "O1 | -0.51 -1.25 0.07 | -0.66 -0.27 -0.34 | 0.00 0.05 | -1.26 -1.32", "O2 | -1.14 1.54 -0.19 | -0.02 -0.02 -0.05 | 0.00 0.00 | -1.33 -1.32", "O3 | 1.27 0.06 -1.44 | 0.01 -0.03 -0.05 | 0.00 0.00 | -1.34 -1.34", "O4 | 2.39 -1.12 0.88 | 0.11 0.00 0.01 | 0.00 0.04 | -1.26 -1.25", "O5 | -0.60 1.38 -2.92 | 0.04 0.05 0.02 | 0.00 0.00 | -1.35 -1.34", "O6 | -2.57 -0.06 -1.78 | -0.19 0.09 -0.14 | 0.00 0.00 | -1.34 -1.36", "O7 | -0.56 -1.38 -2.85 | 0.00 0.02 -0.05 | 0.00 0.00 | -1.35 -1.34", "Ga2 | -1.77 -0.03 -3.48 | 0.07 0.08 0.04 | 0.00 0.00 | 1.95 1.95", "O8 | 2.85 1.56 0.60 | -0.08 -0.04 0.03 | 0.00 0.11 | -1.33 -1.30", "Ga3 | -0.10 1.73 3.29 | 0.04 -0.03 -0.03 | 0.00 0.02 | 1.98 1.96", "O9 | 0.40 -3.11 1.94 | -0.06 0.09 -0.05 | 0.00 0.06 | -1.33 -1.32", "Ga4 | -3.22 -1.50 -0.50 | 0.13 -0.04 0.02 | 0.00 0.00 | 2.02 2.05", "Ga5 | 3.31 1.58 2.39 | -0.02 0.00 0.04 | 0.00 0.01 | 1.98 1.97", "Ga6 | -4.93 0.06 -2.62 | 0.14 -0.02 0.02 | 0.00 0.00 | 2.04 2.05"]}, "curves_in_HSE06": {"columns": "x | Q in u½Å | the cell's energy in eV above its own minimum, of Te_O(+4) | of Te_O(+3). Brackets mark a point that the curve leaves out, as one charge's electrons are changing their state there or before it, and a dash one that wasn't obtained.", "points": ["-0.42 | -2.37 | 2.666 | –", "-0.33 | -1.88 | 1.454 | (3.184)", "-0.24 | -1.35 | 0.637 | (2.348)", "-0.16 | -0.91 | 0.254 | (1.935)", "0.00 | 0.00 | 0.000 | (1.528)", "0.14 | 0.81 | 0.124 | 1.213", "0.29 | 1.62 | 0.399 | 0.862", "0.43 | 2.43 | 0.721 | 0.584", "0.57 | 3.24 | 1.023 | 0.369", "0.71 | 4.05 | 1.263 | 0.198", "0.86 | 4.86 | 1.432 | 0.063", "1.00 | 5.67 | 1.573 | 0.000", "1.23 | 6.96 | 2.071 | 0.316", "1.30 | 7.38 | 2.416 | 0.627", "1.42 | 8.04 | 3.280 | 1.451", "1.52 | 8.63 | 4.519 | 2.666"]}, "host_crystal": {"primitive_cell_Å": ["0.0000 3.0398 0.0000", "-1.3888 0.0000 5.6410", "6.1283 -1.5199 0.0022"], "supercell_matrix": [[-2, -2, -1], [-4, 1, 0], [1, -1, -2]], "nearest_image_Å": 12.6, "means_over_directions_in_r²SCAN": {"optical_permittivity": 3.78, "static_permittivity": 11.0, "mean_longitudinal_optical_phonon_meV": 80}, "masses_of_one_band_and_valley_in_HSE06": {"electron": {"density_of_states": 0.27, "harmonic_mean": 0.27}, "hole": {"density_of_states": 3.7, "harmonic_mean": 3.6}}}, "notes_on_the_results": {"notes_with_values_in_HSE06_unless_they_name_another_method": ["The search for starts, in HSE06 or r²SCAN, met a state a little under its own lowest Te_O(+4), at this charge or another, in which the host had rearranged further or another defect had formed. That state wasn't taken as a start.", "At the other charge's structure Te_O(+4) has a lower electronic state than the one whose values are given: by 0.09 eV in HSE06 (net spin 0 μB), 0.22 eV in DD-r²SCAN (net spin 2 μB), 0.07 eV in HISS (net spin 0 μB) and 0.13 eV in r²SCAN (net spin 0 μB).", "Te_O(+3) is never the lowest charge (a negative U), by at least 0.21 eV: +4 and +2 are equal at 1.73 eV from the valence band's edge.", "In HSE06, DD-r²SCAN, HISS and r²SCAN an atom moves by over 0.6 Å, so one straight vibration describes the change only roughly.", "In DD-r²SCAN and HISS the charge correction of Te_O(+4) is large or fits poorly, so the level is less sure.", "In DD-r²SCAN the level stops moving along the line before it reaches the valence band. An excited state, which an extended curve may follow, or other motions could still take it there, so this doesn't show that holes are captured slowly."]}, "run_times": ["HSE06 relaxation and search for lower electronic states in our DFT code, 3 runs (170 atoms): 20 to 40 s each on one H200.", "HSE06 in our DFT code: both charges' relaxations, the points of both curves, and the searches for lower electronic states (170 atoms): 222 s on one H200.", "HSE06 relaxation of the perfect supercell, and band edges in the primitive cell, in our DFT code (170 atoms): 19 s on one H200.", "HSE06 electron–phonon couplings with the band edges in our DFT code (170 atoms): 154 s on one H200.", "DD-r²SCAN in our DFT code: both charges' relaxations, the points of both curves, and the searches for lower electronic states (170 atoms): 355 s on one H200.", "DD-r²SCAN relaxation of the perfect supercell, and band edges in the primitive cell, in our DFT code (170 atoms): 17 s on one H200.", "HISS in our DFT code: both charges' relaxations, the points of both curves, and the searches for lower electronic states (170 atoms): 293 s on one H200.", "HISS relaxation of the perfect supercell, and band edges in the primitive cell, in our DFT code (170 atoms): 51 s on one H200.", "r²SCAN in our DFT code: both charges' relaxations, the points of both curves, and the searches for lower electronic states (170 atoms): 1,443 s on 32 vCPUs (Intel Xeon).", "r²SCAN relaxation of the perfect supercell, and band edges in the primitive cell, in our DFT code (170 atoms): 20 s on 32 vCPUs (AMD EPYC)."]}